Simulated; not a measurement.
{"formula": "Ni2RhSb", "space_group": "P4/mmm", "property": "relaxed structure and formation energy", "method": {"name": "r²SCAN", "program": "dft", "known_error": "On compounds other than oxides and halides in our tests, it missed measured formation enthalpies by 0.06 eV per atom and volumes by 1.6% on average. Its competing phases and elements may have used any of our builds. Put on one zero, their energies agreed within 0.13 meV per atom in nine of ten, but about one magnetic run in fifty ended in another state."}, "notes": ["A learned potential took the relaxation's first steps, and DFT finished it. No distortion of lower symmetry was looked for, except any that an order of spins or orbitals brings, so the crystal may be unstable against one.", "The values with spin–orbit coupling rest on a further run, with no atom moved. All the others leave it out.", "The hull is built from a list of measured and predicted phases of these elements, in the same method. Most of those were relaxed by a learned potential and then loosely by DFT, which in a few left the potential's cell as it was.", "In our tests the cohesive energies of 22 transition metals missed by 0.4 eV per atom on average, and a compound carries its elements' errors in proportion.", "The states at the Fermi level are averaged over about 0.1 eV.", "The formation energy is relative to ferromagnetic fcc Ni, fcc Rh and rhombohedral Sb.", "Our list of phases has no other structure of this formula, so none was compared."], "values": {"formation_energy_eV_per_atom": -0.171, "energy_above_hull_meV_per_atom": 91, "cohesive_energy_eV_per_atom": 4.49, "band_gap_eV": 0.0, "states_at_fermi_level_per_eV_per_atom": 0.52, "unenhanced_sommerfeld_coefficient_mJ_per_K2_per_mol_of_atoms": 1.22, "density_g_per_cm3": 10.53, "volume_Å3_per_atom": 13.48, "magnetic_order": "none", "formation_energy_with_spin_orbit_eV_per_atom": -0.166, "band_gap_with_spin_orbit_eV": 0.0, "states_at_fermi_level_with_spin_orbit_per_eV_per_atom": 0.52, "dimensions_of_bonding": 3, "is_polar": false, "nearest_neighbours_Å": {"Ni–Rh": 2.67, "Ni–Sb": 2.67}, "neighbours": {"Ni": "4 Rh at 2.67 Å, 4 Sb at 2.67 Å and 4 Ni at 2.68 Å [cuboctahedron]", "Rh": "8 Ni at 2.67 Å and 4 Sb at 2.68 Å [cuboctahedron]", "Sb": "8 Ni at 2.67 Å and 4 Rh at 2.68 Å [cuboctahedron]"}, "shortest_distances_of_other_pairs_Å": {"Rh–Rh": 3.75, "Sb–Sb": 3.75}, "lowest_mixture_of_other_formulas": [{"formula": "RhSb", "space_group": "Pnma", "share_of_atoms": 0.5, "formation_energy_eV_per_atom": -0.524, "structure_is_from": "the Materials Project"}, {"formula": "Ni", "share_of_atoms": 0.5}], "energy_above_that_mixture_meV_per_atom": 91}, "structure": {"cell": {"a": 3.792, "c": 3.75}, "sites": [["Ni", "2e", 0, 0.5, 0.5], ["Rh", "1a", 0, 0, 0], ["Sb", "1c", 0.5, 0.5, 0]], "relaxed_in": "r²SCAN", "before_relaxation": {"source": "a calculated one from the Alexandria database", "space_group": "P4/mmm", "cell": {"a": 3.828, "c": 3.801}, "sites": [["Ni", "2e", 0, 0.5, 0.5], ["Rh", "1a", 0, 0, 0], ["Sb", "1c", 0.5, 0.5, 0]]}}, "notes_on_the_results": {"notes": ["No lower state came from starting with parallel or opposed spins. The first, coarse run had moments, which died in the relaxation."]}, "run_times": {"relaxation_and_ground_state": ["The learned potential PET-OMat, first guess at the structure, which DFT may not use (4 atoms): 11 s on 4 vCPUs (AMD EPYC).", "r²SCAN single point, 11 runs: from 4 s (4 atoms, 588 k-points, light settings) to 12 s (8 atoms, 294 k-points, spin-polarised, light settings) on 4 vCPUs (AMD EPYC), summing to 92 s.", "r²SCAN relaxation, 2 runs (4 atoms, 686 k-points, spin-polarised, 5 steps): 14 to 18 s each on 4 vCPUs (AMD EPYC).", "r²SCAN relaxation (4 atoms, 3,920 k-points, 4 steps): 7 s on 16 vCPUs (AMD EPYC).", "r²SCAN single point with band energies (4 atoms, 864 k-points, bands at 322 k-points): 11 s on 4 vCPUs (AMD EPYC).", "r²SCAN single point with density of states (4 atoms, 2,662 k-points): 12 s on 4 vCPUs (AMD EPYC).", "r²SCAN+SOC single point with density of states (4 atoms, 2,662 k-points): 17 s on 16 vCPUs (AMD EPYC).", "Together these used 17 vCPU-minutes."]}}